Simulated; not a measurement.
{"step": "CH2NH2* → CH2NH* + H*", "face": "θ-CuAl₂(101)", "about": "Part of a network of reactions for the thermal atomic layer deposition of CuAl2 on itself. The slab was cut from the crystal at rev-vdW-DF2's lattice (a = 6.044, c = 4.870 Å), and is 6.3 Å thick, with its lowest 42% of atoms held and Al and Cu outermost. In rev-vdW-DF2 its surface energy is 20% above that of the lowest face that was tried, (001), at chemical potentials midway between those of the film's equilibria with its two neighbouring solids. In rev-vdW-DF2's tests of this slab with Cl, CO and an adatom, a finer k-mesh than the energies' moved an energy of adsorption by up to 0.03 eV (2.5%), a wider cell (where the site was the same) by 0.01 eV (1.1%), and more held layers by 0.11 eV (10.4%), where the percentages are of those energies' mean size. By rev-vdW-DF2's static energies this ending would take up more Al even at the film's Al-poor limit, so a lone fragment here binds to a face that would probably be partly covered. The film is taken to be this form of the crystal, though it may grow in another, or be amorphous.", "method": "Plane-wave PAW DFT in our DFT code. rev-vdW-DF2 made the structures and vibrations, from starts that learned potentials proposed, and r²SCAN+rVV10, optB88-vdW and RPBE are single points on those structures. optB88-vdW is close kin to rev-vdW-DF2, so their agreement shows little, and RPBE has no dispersion, so it binds large fragments too weakly. A star marks what is adsorbed. Each fragment is alone in its cell on a clean face, where a film that grows is crowded and rough. Energies are electronic, with no zero-point energy unless they say so. The slab is Al48Cu24, with its lowest 30 atoms held, in a cell of 1.41 nm² by 22.5 Å, with a dipole correction. Its k-mesh is 2×2 shifted for structures and 3×3 shifted for energies, which are extrapolated from a Gaussian smearing of 0.2 eV. Each energy had a search for lower electronic states. rev-vdW-DF2's also tested for a magnet, and the other methods have spin only where it found one. Wavenumbers are with the slab held still, so by the reduced mass the stretch of a bond to one of its atoms is too low, by up to about half where that atom is much the lighter. Reactants and products are each at their lowest found, and apart, from runs that aren't among those timed here. Atoms count as bonded within 1.22 times the sum of their covalent radii plus 0.1 Å, and hollows of different stacking aren't told apart.", "search": "The learned potential PET-MAD began 18 scans and 40 guesses with the bonds half made, and refined the lowest, which it also tried at 24 other places. Another learned potential climbed from 32 copies of the lowest tops. DFT tried 3 of the lowest paths, and a lower one may exist. Moves between sites and conformers are taken to be faster than the step. One calculator jumped between all these structures, which is the likely cause of any warning on its trajectory's energy.", "known_errors": ["Against 15 barriers of small molecules on Ru, Rh, Ir and NiAl, derived from measurements (three are those of functionals that match molecular beams, one of them RPBE), the mean absolute error was 0.41 eV (46% of the mean size) in rev-vdW-DF2, 0.50 (55%) in r²SCAN+rVV10, 0.35 (39%) in optB88-vdW and 0.16 (18%) in RPBE. On average rev-vdW-DF2 put the 7 from the gas 0.56 eV (77%) too low, the 5 splittings on the surface 0.29 eV (31%) too low and the 3 recombinations 0.28 eV (22%) too high. In rev-vdW-DF2, 29 differences between them of over 0.2 eV (0.87 on average) were 58% off, and 86% had the right sign. So rev-vdW-DF2 missed our pass mark (0.2 eV and 25%, with differences under 50% off and 85% right in sign). RPBE met it. Trends between faces are barely tested. No measured case had a halogen, a precursor or a large ligand, or was on Mo or a silicide.", "A random 162 steps were searched again on PET-MAD alone, about three times as hard and from another seed. In rev-vdW-DF2 its top was over 0.1 eV lower (about 14% of a typical barrier) in 24, and that much higher in 11. Only 10 of the lower ones were converged saddles that lead to the products, and those were at most 0.5 eV lower.", "As a test of the program alone, VASP made r²SCAN+rVV10 single points on the same structures for 1099 steps of smaller fragments without spin. Its barriers differed from our DFT code's by a mean 0.004 eV (0.6% of their mean size), and by at most 0.03."], "outcome": "The top is a saddle that was converged on DFT's forces, with a negative curvature along its mode. DFT relaxations from its two sides gave the structures before and after it. Those could stop at 0.05 eV/Å, so either may be a shelf and no true minimum.", "top_above_the_reactants_eV": {"rev-vdW-DF2": 1.14, "r²SCAN+rVV10": 1.18, "optB88-vdW": 1.15, "RPBE": 1.24, "range": "0.10 eV, 8% of their mean size (0.04 eV without RPBE)"}, "reaction_energy_eV": {"rev-vdW-DF2": -0.06, "r²SCAN+rVV10": -0.14, "optB88-vdW": -0.09, "RPBE": 0.03, "range": "0.17 eV, of values near zero (0.08 eV without RPBE)", "signs": "too near zero to tell"}, "rates": {"about": "By transition-state theory, at kT/h over the highest in free energy of the top and the two sides, with no tunnelling, diffusion or count of equivalent paths. Where two fragments meet, a constant is per site, and is to be multiplied by both coverages. The adsorbate's atoms vibrate harmonically on a rigid slab, with imaginary modes and those under 50 cm⁻¹ raised to that, which understates the entropy of what is loosely bound.", "°C": [200, 300, 400], "forward": {"rev-vdW-DF2_zero_point_change_to_the_top_eV": -0.24, "rev-vdW-DF2_prefactor_over_the_top_at_300_°C_per_s": "6.7e+12", "log10_rate_constant_per_s": {"rev-vdW-DF2": [3.1, 4.8, 6.1], "r²SCAN+rVV10": [2.7, 4.6, 5.9], "optB88-vdW": [3.0, 4.8, 6.1], "RPBE": [2.1, 4.0, 5.4], "range": [1.0, 0.8, 0.7], "range_without_RPBE": [0.4, 0.2, 0.2]}}, "backward": {"rev-vdW-DF2_zero_point_change_to_the_top_eV": -0.08, "rev-vdW-DF2_prefactor_over_the_top_at_300_°C_per_s": "1.9e+13", "log10_rate_constant_per_s": {"rev-vdW-DF2": [1.2, 3.4, 4.9], "r²SCAN+rVV10": [0.0, 2.4, 4.1], "optB88-vdW": [0.8, 3.0, 4.6], "RPBE": [1.1, 3.3, 4.8], "range": [1.2, 1.0, 0.8], "range_without_RPBE": [1.2, 1.0, 0.8]}}}, "in_rev-vdW-DF2": {"apart": {"CH2NH2*": "C to 1 Al; N to 1 Al", "CH2NH*": "C to 1 Al; N to 1 Al and 1 Cu", "H*": "H to 1 Al and 1 Cu"}, "along_the_path": {"before": {"eV_against_the_top_on_the_structures_mesh": -1.14, "parting_N4–H5_Å": 1.03, "bonded": "C to 1 Al; N to 1 Al"}, "top": {"eV_against_the_top_on_the_structures_mesh": 0.0, "parting_N4–H5_Å": 1.63, "bonded": "C to 1 Al; N to 1 Al; H to 1 Al and 1 Cu"}, "after": {"eV_against_the_top_on_the_structures_mesh": -0.64, "parting_N4–H5_Å": 2.52, "bonded": "C to 1 Al; N to 1 Al and 1 Cu; H to 1 Al and 1 Cu"}}, "at_the_top": {"bonds_to_the_slab_Å": {"C1–Al(s)": [2.03], "N4–Al(s)": [1.92], "H5–Cu(s)": [1.73], "H5–Al(s)": [1.96]}, "own_bonds_Å": {"C1–H2": 1.1, "C1–H3": 1.11, "C1–N4": 1.48, "N4–H6": 1.03}, "bader_charge_e": -1.51, "bader_charges_e": {"C1": -0.34, "H2": 0.0, "H3": 0.01, "N4": -1.26, "H5": -0.27, "H6": 0.34}, "work_function_eV": {"clean": 4.6, "with_it": 4.32}, "d_band_centre_of_the_bonded_atoms_when_clean_eV": -3.3, "largest_move_of_a_slab_atom_Å": 0.33, "wavenumbers_cm-1": "1053i 114 195 249 422 497 574 641 745 956 1060 1128 1143 1243 1404 2884 2924 3308", "structure_Å": "C1 0.00 0.00 1.60; H2 -0.57 -0.68 2.27; H3 0.15 0.94 2.17; N4 1.30 -0.60 1.22; H5 1.20 -2.18 0.84; H6 1.93 -0.71 2.04; Al(s) -1.10 0.46 -0.04; Al(s) 2.12 -0.17 -0.45; Cu(s) 0.06 -2.15 -0.47; Al(s) 1.73 -3.87 0.00"}}, "run_times": ["a search for a fragment's poses with the learned potential PET-MAD (78 atoms): 217 s on 16 vCPUs (Intel Xeon).", "a search for a step's saddles with the learned potential PET-MAD (78 atoms): 450 s on 16 vCPUs (AMD EPYC).", "rev-vdW-DF2 search for a saddle and its ends in our DFT code, with the learned potential PET-MAD choosing the steps (78 atoms): 840 s on 16 vCPUs (AMD EPYC).", "rev-vdW-DF2 relaxation of a slab in our DFT code (72 atoms): 53 s on 16 vCPUs (Intel Xeon).", "rev-vdW-DF2 single point on a slab in our DFT code, with a search for lower electronic states, 3 runs (72 to 78 atoms): 18 to 276 s each on 16 vCPUs (AMD EPYC, Intel Xeon).", "r²SCAN+rVV10 single point on a slab in our DFT code, with a search for lower electronic states, 2 runs (72 to 78 atoms): 152 to 165 s each on 16 vCPUs (AMD EPYC, Intel Xeon).", "optB88-vdW single point on a slab in our DFT code, with a search for lower electronic states, 2 runs (72 to 78 atoms): 28 to 79 s each on 16 vCPUs (AMD EPYC, Intel Xeon).", "RPBE single point on a slab in our DFT code, with a search for lower electronic states, 2 runs (72 to 78 atoms): 21 to 61 s each on 16 vCPUs (AMD EPYC, Intel Xeon).", "searches for saddles and their ends with a learned potential, and not DFT (78 atoms): 24 s on one shared H100.", "rev-vdW-DF2 force constants of an adsorbate by finite differences in our DFT code (78 atoms): 972 s on 16 vCPUs (Intel Xeon)."]}